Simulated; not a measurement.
{"series": "Guests put into the same voids of amorphous Ni₅₀Ta₅₀, in which only the guest changes", "guest": "Au", "host": "amorphous Ni₅₀Ta₅₀", "what": "One extra Au atom, put in turn into each cell's roomiest void and the roomiest that lies 4.5 Å or more from that, and the lowest way that was found out of the place in which it comes to rest. That can be the site of a host atom, which it has pushed away. These are single hops, often uphill or with neighbours moving too, and not a path across the film.", "method": "Plane-wave PAW DFT in our DFT code, in neutral cells at the host's own lattice, with a Gaussian smearing of 0.1 eV and no vibrational terms. r²SCAN relaxed the atoms to about 0.025 eV/Å, and ran climbing-image elastic bands to 0.06, at the one k-point (¼, ¼, ¼) and without the program's default test that a top has only one unstable direction. Its energies are single points with a search for lower electronic states, on a shifted 2×2×2 mesh, with a smooth cutoff centred on 510 eV, and are extrapolated to no smearing. PBEsol and RPBE have the same structures, scaled to the host's volume in that functional, with no relaxation or search of their own, so a very low barrier can come out negative. They start from r²SCAN's state, or for a foreign guest from V to Ni afresh, with a moment on it.", "search": "The learned potential PET-MAD-S 1.6 let the guest fall, up to six times, to any lower state that it found within 2 Å or behind a barrier under 0.3 eV. It then pulled it in up to 16 directions until it rested in a well 2 Å or more away, and relaxed up to six of those paths. r²SCAN ran up to four of the lowest. From r²SCAN's start, another learned potential then made bands to up to 32 points around the guest, and r²SCAN ran up to three of the lowest. Where r²SCAN met a lower start, both searches proposed again from there, for up to six rounds in all. r²SCAN's lowest band from the last start that moves the guest 1.8 Å or more is given, with any that ends in a well preferred. In 2 of the voids a like guest's result pointed to a much lower path or site, so its path, or its whole structure with this guest in its place, was tried too, with more rounds from any lower start. ", "definitions": "The solution energy is the cell's with the guest, less the host's and that of an atom of the guest's element. Where the host relaxed to a lower state once the guest was taken out, that state is the reference (host_settled_by_eV). The barrier is the path's top over its start, and the top over the element is the sum of those two. Any settling of the glass along the path counts in its top and end. An element's reference is its crystal, relaxed in each functional: face-centred cubic Au. A rate is (kT/h) exp(−barrier/kT), with that prefactor assumed, for a guest that is already at the start. It ignores the hop back, and so is no rate of diffusion. Neighbours lie within 0.45 Å of the sum of the two covalent radii. Charges and volumes are Bader's, and are null where the program warned of unstable basins at or beside the guest, and for Be, whose charges proved erratic. Moments are Hirshfeld's, and in a host that is otherwise no magnet a small one on the cell alone may be an artefact. atoms_near lists those within 3.6 Å of the guest, by their x, y and z from it in Å. band is at the one k-point, and gives each image's distance of the guest from its start in Å, and its energy in eV. Of the other bands, an unfinished one was usually stopped as too high, so its top is no saddle, and one to no well ends under 0.05 eV below its top. band's_warnings are the program's own codes. estimated_change_at_a_relaxed_volume_eV comes from the pressures and the bulk modulus, and isn't included in any value.", "lab_check": "This missed its check. In 16 scored cases in glasses of metals alone, the main method's mean barrier was on average 48% from the measured activation energy of diffusion (Hahn et al., 1987; Dörner and Mehrer, 1991; Sharma et al., 1994; Faupel et al., 2003; Rigoni et al., 2024), and too low in all, where our mark was 20%. So these single hops' barriers and rates shouldn't be taken for those of long-range diffusion. Changes between guests in one glass were off by a mean of 0.18 eV, or 65% of their measured size, and 8 of the 8 over 0.3 eV had the right sign. Ag's mean barrier in CuZr was 32% over a doubtful measurement that we had set aside beforehand. No solution energy was checked.", "known_errors": "Sites differ, so in nitrides and carbides a case's mean solution energy has a standard error of about 0.24 eV (34% of its typical size), and its mean barrier one of 0.23 eV (18%). In other hosts those are 0.16 eV (26%) and 0.18 eV (16%). A missed path leaves a barrier too high, and a missed site leaves a solution energy too high and usually its barrier too low. A settling of the glass that no run exposed counts as binding, and leaves a solution energy too low. The later rounds of the search lowered the first round's top by over 0.1 eV in 161 of 791 voids. In 5% of hops the motion across the top is chiefly the host's, so the barrier of the guest's own step may differ. In 15 cases, a search twice as hard from another seed moved 90 solution energies by a mean of 0.24 eV (31% of their mean size): 22 down and 14 up by over 0.1 eV, and at worst by 2.0. It moved 88 barriers by a mean of 0.29 eV (22% of their mean size): 22 down and 24 up by over 0.1 eV, and at worst by 2.5. It moved those 15 cases' mean barriers by a mean of 0.16 eV (12% of their mean size). Going from the one k-point to the mesh moved 1309 barriers of voids and vacancies by a mean of 0.05 eV (5% of their mean size), and a 3×3×3 mesh then moved 16 voids' barriers by a mean of 0.02 eV (1% of their mean size). VASP's r²SCAN, on the same structures, differed from 23 barriers by a mean of 0.005 eV (0.5% of their mean size). The test of a top's order left 13 voids' barriers unchanged, 12 of them in metallic glasses. Three more, in trial cells of nitrides, gave no comparison, as the repeat found a lower start. No larger cell was tried.", "the_host": {"cells": "3 periodic cells with no surface, chosen from four or five for a low energy and no strong Bragg peak, though so small a cell can be partly ordered or demixed. Learned potentials quenched them from the melt (NEP89, under 1 GPa, at about 2 and 8 K/ps). The learned PET-MAD-S 1.6 annealed each briefly and kept whichever of 450 or more local disturbances, swaps of unlike atoms among them, lowered it, and r²SCAN relaxed it to about zero stress. Such a glass can still settle further, and a deposited film can be more porous, less pure or crystalline.", "atoms_in_a_cell": {"Ni": 50, "Ta": 50}, "in_r²SCAN_without_spin": {"density_g_cm3": 13.91, "one_cell's_rough_bulk_modulus_GPa": 230, "states_at_the_Fermi_level_per_eV_and_atom": 0.83, "mean_Bader_charges_e": {"Ni": -0.81, "Ta": 0.81}}}, "over_the_voids": {"solution_energy_eV": {"count": 6, "mean": {"r²SCAN": 0.48, "PBEsol": 0.39, "RPBE": 0.47}, "r²SCAN's_range": [0.16, 0.95], "r²SCAN's_standard_error": 0.13, "methods'_agreement_beyond_0.05_eV": {"on_each_member's_sign": {"agree": 6, "disagree": 0}, "on_each_pair's_order": {"agree": 10, "disagree": 2, "too_close_to_tell": 3}}}, "barrier_eV": {"count": 6, "mean": {"RPBE": 1.94}, "r²SCAN's_range": [0.83, 3.79], "r²SCAN's_standard_error": 0.43, "methods'_agreement_beyond_0.05_eV": {"on_each_member's_sign": {"agree": 6, "disagree": 0}, "on_each_pair's_order": {"agree": 15, "disagree": 0}}}, "top_over_the_element_eV": {"count": 6, "mean": {"r²SCAN": 2.63, "PBEsol": 2.54, "RPBE": 2.41}, "r²SCAN's_range": [1.7, 4.08], "r²SCAN's_standard_error": 0.41, "methods'_agreement_beyond_0.05_eV": {"on_each_member's_sign": {"agree": 6, "disagree": 0}, "on_each_pair's_order": {"agree": 14, "disagree": 1}}}}, "voids": [{"cell": 1, "took_the_site_of_a_host_atom": "Ni", "solution_energy_eV": {"r²SCAN": 0.76, "PBEsol": 0.61, "RPBE": 0.76}, "barrier_eV": {"r²SCAN": 2.86, "PBEsol": 2.89, "RPBE": 2.64}, "top_over_the_element_eV": {"r²SCAN": 3.62, "PBEsol": 3.5, "RPBE": 3.4}, "end_over_start_eV": {"r²SCAN": 1.79, "PBEsol": 1.7, "RPBE": 1.48}, "log10_of_the_hop's_rate_per_s": {"100 °C": {"r²SCAN": -25.7, "PBEsol": -26.2, "RPBE": -22.8, "spread": 3.4}, "400 °C": {"r²SCAN": -8.3, "PBEsol": -8.5, "RPBE": -6.6, "spread": 1.9}}, "in_r²SCAN": {"start's_distance_from_the_void_Å": 1.8, "at_the_start": {"neighbours": {"Ni": {"count": 3, "shortest_Å": 2.57, "mean_Å": 2.71}, "Ta": {"count": 10, "shortest_Å": 2.66, "mean_Å": 2.99}}, "charge_e": -1.31, "volume_Å³": 20.7, "moment_μB": 0.0}, "host_atoms_displaced_over_1_Å_at_the_start": {"Ni": 3, "Ta": 1}, "rise_in_the_cell's_pressure_on_insertion_GPa": 2.58, "estimated_change_at_a_relaxed_volume_eV": {"solution_energy": -0.13, "barrier": -0.1}, "at_the_top": {"neighbours": {"Ni": {"count": 5, "shortest_Å": 2.47, "mean_Å": 2.68}, "Ta": {"count": 7, "shortest_Å": 2.58, "mean_Å": 2.95}}, "charge_e": -1.04, "volume_Å³": 19.8, "moment_μB": 0.0, "atoms_near": "Ni -1.52 -1.94 0.15; Ta 0.30 1.08 2.33; Ni -1.85 1.49 1.07; Ni 2.21 0.26 -1.36; Ta 0.14 -1.77 -1.95; Ta 0.53 2.10 -1.67; Ni 1.91 -2.03 -0.08; Ni 1.79 2.28 0.32; Ta 2.79 0.22 1.18; Ta -3.18 0.00 -0.24; Ta 0.86 -1.98 2.41; Ta -1.85 0.49 -2.64; Ni -0.46 3.34 0.40"}, "moving_most_across_the_top": "the guest", "at_the_end": {"neighbours": {"Ni": {"count": 6, "shortest_Å": 2.56, "mean_Å": 2.73}, "Ta": {"count": 7, "shortest_Å": 2.64, "mean_Å": 2.97}}, "charge_e": -1.1, "volume_Å³": 19.8, "moment_μB": 0.0}, "jump_Å": 2.6, "neighbours_left_behind": 7, "other_atoms_that_moved_over_1_Å": ["Ni 2.3", "Ta 2.2", "Ni 1.9", "Ni 1.5", "Ni 1.5", "Ni 1.3"], "band": [[0.0, 0.0], [0.1, 0.4], [0.6, 1.26], [1.4, 2.88], [1.8, 2.8], [2.0, 2.27], [2.1, 1.36], [2.2, 1.5], [2.4, 1.92], [2.5, 1.77], [2.6, 1.71]], "band's_warnings": ["neb_end_point"], "other_bands'_tops_eV": ["3.13 (unfinished)", "4.04 (unfinished)", "4.10 (unfinished)"], "proposed_paths_that_gave_no_band": 2, "moved_with_spin": false, "rise_in_the_cell's_pressure_from_start_to_top_GPa": 0.83}}, {"cell": 1, "solution_energy_eV": {"r²SCAN": 0.95, "PBEsol": 0.8, "RPBE": 0.9}, "barrier_eV": {"r²SCAN": 0.83, "PBEsol": 0.8, "RPBE": 0.72}, "top_over_the_element_eV": {"r²SCAN": 1.78, "PBEsol": 1.6, "RPBE": 1.62}, "end_over_start_eV": {"r²SCAN": 0.46, "PBEsol": 0.48, "RPBE": 0.49}, "log10_of_the_hop's_rate_per_s": {"100 °C": {"r²SCAN": 1.7, "PBEsol": 2.1, "RPBE": 3.1, "spread": 1.4}, "400 °C": {"r²SCAN": 6.9, "PBEsol": 7.2, "RPBE": 7.7, "spread": 0.8}}, "in_r²SCAN": {"start's_distance_from_the_void_Å": 0.7, "at_the_start": {"neighbours": {"Ni": {"count": 4, "shortest_Å": 2.46, "mean_Å": 2.65}, "Ta": {"count": 7, "shortest_Å": 2.56, "mean_Å": 2.85}}, "charge_e": -1.32, "volume_Å³": 19.7, "moment_μB": 0.0}, "host_atoms_displaced_over_1_Å_at_the_start": {"Ni": 1}, "rise_in_the_cell's_pressure_on_insertion_GPa": 2.67, "estimated_change_at_a_relaxed_volume_eV": {"solution_energy": -0.14, "barrier": -0.02}, "at_the_top": {"neighbours": {"Ni": {"count": 4, "shortest_Å": 2.6, "mean_Å": 2.71}, "Ta": {"count": 7, "shortest_Å": 2.55, "mean_Å": 2.87}}, "charge_e": -1.23, "volume_Å³": 19.9, "moment_μB": 0.0, "atoms_near": "Ta -0.42 1.75 1.81; Ni -1.50 -1.58 -1.42; Ni 1.17 -1.15 2.02; Ta 1.53 -0.20 -2.16; Ta -2.40 0.76 -0.85; Ta 0.92 -2.44 -0.53; Ni 2.65 -0.40 0.43; Ni -2.62 -0.89 0.98; Ta 0.15 2.65 -1.44; Ni -0.92 0.65 -2.94; Ta 2.17 2.36 0.54; Ta -0.88 -2.46 1.99; Ni -1.79 2.99 0.06; Ni 1.92 1.07 2.73"}, "moving_most_across_the_top": "the guest", "at_the_end": {"neighbours": {"Ni": {"count": 4, "shortest_Å": 2.56, "mean_Å": 2.74}, "Ta": {"count": 7, "shortest_Å": 2.66, "mean_Å": 2.86}}, "charge_e": -1.27, "volume_Å³": 20.5, "moment_μB": 0.0}, "jump_Å": 3.09, "neighbours_left_behind": 6, "other_atoms_that_moved_over_1_Å": ["Ta 2.5", "Ta 2.2", "Ni 1.2", "Ni 1.0"], "band": [[0.0, 0.0], [0.2, 0.2], [0.3, 0.34], [0.7, 0.38], [0.8, 0.63], [1.3, 0.74], [1.7, 0.81], [2.1, 0.75], [2.3, 0.68], [2.6, 0.56], [3.1, 0.4]], "other_bands'_tops_eV": ["0.81", "1.78 (unfinished)", "2.37 (unfinished)"], "moved_with_spin": false, "rise_in_the_cell's_pressure_from_start_to_top_GPa": 0.21}}, {"cell": 2, "took_the_site_of_a_host_atom": "Ta", "solution_energy_eV": {"r²SCAN": 0.3, "PBEsol": 0.19, "RPBE": 0.35}, "barrier_eV": {"r²SCAN": 1.7, "PBEsol": 1.77, "RPBE": 1.49}, "top_over_the_element_eV": {"r²SCAN": 2.0, "PBEsol": 1.96, "RPBE": 1.84}, "end_over_start_eV": {"r²SCAN": 0.05, "PBEsol": 0.05, "RPBE": 0.07}, "log10_of_the_hop's_rate_per_s": {"100 °C": {"r²SCAN": -10.1, "PBEsol": -11.0, "RPBE": -7.2, "spread": 3.8}, "400 °C": {"r²SCAN": 0.4, "PBEsol": -0.1, "RPBE": 2.0, "spread": 2.1}}, "in_r²SCAN": {"start's_distance_from_the_void_Å": 1.5, "at_the_start": {"neighbours": {"Ni": {"count": 4, "shortest_Å": 2.71, "mean_Å": 2.81}, "Ta": {"count": 8, "shortest_Å": 2.7, "mean_Å": 2.93}}, "charge_e": -1.25, "volume_Å³": 20.9, "moment_μB": 0.0, "atoms_near": "Ta -1.55 -1.77 1.33; Ta 1.60 1.07 -1.90; Ni -0.37 2.56 -0.79; Ni 1.25 -1.96 1.49; Ni 2.44 -1.01 -0.84; Ta 2.44 0.36 1.30; Ta -2.75 0.71 -0.06; Ta -1.20 0.95 2.48; Ta -1.52 -1.41 -2.18; Ni 1.49 2.56 0.59; Ta 0.62 -2.84 -0.85; Ni 1.01 -1.27 -2.80; Ta -1.94 1.46 -2.43"}, "host_atoms_displaced_over_1_Å_at_the_start": {"Ni": 2, "Ta": 2}, "rise_in_the_cell's_pressure_on_insertion_GPa": 2.7, "estimated_change_at_a_relaxed_volume_eV": {"solution_energy": -0.14, "barrier": -0.09}, "at_the_top": {"neighbours": {"Ni": {"count": 5, "shortest_Å": 2.44, "mean_Å": 2.56}, "Ta": {"count": 5, "shortest_Å": 2.59, "mean_Å": 2.78}}, "charge_e": -1.14, "volume_Å³": 18.9, "moment_μB": 0.0}, "moving_most_across_the_top": "the guest", "at_the_end": {"neighbours": {"Ni": {"count": 6, "shortest_Å": 2.43, "mean_Å": 2.63}, "Ta": {"count": 7, "shortest_Å": 2.62, "mean_Å": 3.0}}, "charge_e": -1.1, "volume_Å³": 19.3, "moment_μB": 0.0}, "jump_Å": 3.02, "neighbours_left_behind": 7, "other_atoms_that_moved_over_1_Å": ["Ni 2.8", "Ta 2.1", "Ni 1.1"], "band": [[0.0, 0.0], [0.1, 0.19], [0.3, 0.68], [1.1, 1.57], [1.5, 1.29], [1.9, 1.35], [2.6, 1.86], [3.2, 1.52], [3.2, 1.55], [3.1, 1.17], [3.0, 0.14]], "other_bands'_tops_eV": ["2.37", "2.70", "3.46 (unfinished)", "3.74 (unfinished)", "4.08 (unfinished)", "3.31 (unfinished)"], "moved_with_spin": false, "rise_in_the_cell's_pressure_from_start_to_top_GPa": 0.73}}, {"cell": 2, "took_the_site_of_a_host_atom": "Ni", "solution_energy_eV": {"r²SCAN": 0.16, "PBEsol": 0.1, "RPBE": 0.29}, "barrier_eV": {"r²SCAN": 1.54, "PBEsol": 1.53, "RPBE": 1.41}, "top_over_the_element_eV": {"r²SCAN": 1.7, "PBEsol": 1.63, "RPBE": 1.7}, "end_over_start_eV": {"r²SCAN": 0.92, "PBEsol": 0.91, "RPBE": 0.81}, "log10_of_the_hop's_rate_per_s": {"100 °C": {"r²SCAN": -7.9, "PBEsol": -7.7, "RPBE": -6.1, "spread": 1.8}, "400 °C": {"r²SCAN": 1.6, "PBEsol": 1.7, "RPBE": 2.6, "spread": 1.0}}, "in_r²SCAN": {"start's_distance_from_the_void_Å": 1.7, "at_the_start": {"neighbours": {"Ni": {"count": 4, "shortest_Å": 2.47, "mean_Å": 2.61}, "Ta": {"count": 7, "shortest_Å": 2.72, "mean_Å": 2.85}}, "charge_e": -1.31, "volume_Å³": 20.2, "moment_μB": 0.0, "atoms_near": "Ni -1.44 1.42 -1.42; Ni 1.42 -0.41 2.05; Ni -0.35 2.60 0.17; Ta 0.79 -2.41 -0.99; Ta -0.90 0.83 2.45; Ta 2.77 -0.33 -0.12; Ni 1.52 1.83 1.51; Ta 0.94 1.04 -2.47; Ta -1.47 -1.08 -2.28; Ta -0.55 -2.10 1.97; Ta -2.75 -0.81 0.87"}, "host_atoms_displaced_over_1_Å_at_the_start": {"Ni": 1, "Ta": 1}, "rise_in_the_cell's_pressure_on_insertion_GPa": 2.59, "estimated_change_at_a_relaxed_volume_eV": {"solution_energy": -0.13, "barrier": -0.06}, "at_the_top": {"neighbours": {"Ni": {"count": 3, "shortest_Å": 2.55, "mean_Å": 2.56}, "Ta": {"count": 8, "shortest_Å": 2.79, "mean_Å": 2.96}}, "charge_e": -1.21, "volume_Å³": 21.0, "moment_μB": 0.0}, "moving_most_across_the_top": "Ni, 2.6 Å from the guest", "at_the_end": {"neighbours": {"Ni": {"count": 5, "shortest_Å": 2.38, "mean_Å": 2.47}, "Ta": {"count": 5, "shortest_Å": 2.67, "mean_Å": 2.82}}, "charge_e": -1.18, "volume_Å³": 18.8, "moment_μB": 0.0}, "jump_Å": 2.2, "neighbours_left_behind": 6, "other_atoms_that_moved_over_1_Å": ["Ni 2.5", "Ni 2.4", "Ni 2.4", "Ni 2.3"], "band": [[0.0, 0.0], [0.1, 0.31], [0.2, 0.89], [0.3, 1.42], [0.5, 1.09], [0.7, 0.87], [1.2, 0.82], [1.7, 0.83], [1.8, 1.0], [2.0, 1.12], [2.2, 0.91]], "band's_warnings": ["neb_end_point"], "other_bands'_tops_eV": ["1.97", "2.11", "2.26", "2.12 (unfinished)", "2.13 (unfinished)", "2.24 (unfinished)", "2.78 (unfinished)"], "moved_with_spin": false, "rise_in_the_cell's_pressure_from_start_to_top_GPa": 0.52}}, {"cell": 3, "took_the_site_of_a_host_atom": "Ni", "barrier_eV": {"PBEsol": 2.11, "RPBE": 1.86}, "end_over_start_eV": {"PBEsol": 0.97, "RPBE": 0.85}, "log10_of_the_hop's_rate_per_s": {"100 °C": {"r²SCAN": -16.2, "PBEsol": -15.6, "RPBE": -12.2, "spread": 4.0}, "400 °C": {"r²SCAN": -3.0, "PBEsol": -2.7, "RPBE": -0.8, "spread": 2.2}}, "in_r²SCAN": {"start's_distance_from_the_void_Å": 1.8, "at_the_start": {"neighbours": {"Ni": {"count": 5, "shortest_Å": 2.55, "mean_Å": 2.65}, "Ta": {"count": 8, "shortest_Å": 2.7, "mean_Å": 2.97}}, "charge_e": -1.18, "volume_Å³": 20.0, "moment_μB": 0.0, "atoms_near": "Ni -1.66 0.17 1.92; Ni -0.02 -1.43 -2.16; Ni 0.99 0.86 -2.23; Ni 2.47 1.00 -0.05; Ta 1.04 -0.26 2.48; Ta -2.27 -1.51 0.13; Ta 0.74 2.70 -0.47; Ni -0.60 -2.26 1.67; Ta 2.39 -1.34 -0.91; Ta -1.69 0.51 -2.38; Ta -2.33 2.06 0.01; Ta -0.38 2.40 2.13; Ta 0.14 -3.26 -0.55"}, "host_atoms_displaced_over_1_Å_at_the_start": {"Ni": 5, "Ta": 2}, "rise_in_the_cell's_pressure_on_insertion_GPa": 3.2, "estimated_change_at_a_relaxed_volume_eV": {"solution_energy": -0.2, "barrier": -0.09}, "at_the_top": {"neighbours": {"Ni": {"count": 4, "shortest_Å": 2.53, "mean_Å": 2.69}, "Ta": {"count": 6, "shortest_Å": 2.52, "mean_Å": 2.82}}, "charge_e": -1.12, "volume_Å³": 19.9, "moment_μB": 0.0, "atoms_near": "Ta -0.18 0.83 2.38; Ni 1.46 1.96 -0.68; Ta 1.77 -0.43 -1.80; Ta -2.55 0.25 -0.59; Ta -0.95 -2.33 -1.02; Ni -1.99 -1.36 1.29; Ni -0.86 -0.41 -2.56; Ni 0.38 -2.40 1.31; Ta 2.81 0.68 1.04; Ni 2.73 -1.66 0.20; Ni -2.52 1.29 1.59; Ni 0.05 1.80 -2.74; Ta -0.56 3.31 -0.78"}, "moving_most_across_the_top": "the guest", "at_the_end": {"neighbours": {"Ni": {"count": 5, "shortest_Å": 2.38, "mean_Å": 2.64}, "Ta": {"count": 6, "shortest_Å": 2.58, "mean_Å": 2.8}}, "charge_e": -1.23, "volume_Å³": 19.0, "moment_μB": 0.0}, "jump_Å": 2.8, "neighbours_left_behind": 8, "other_atoms_that_moved_over_1_Å": ["Ta 2.5", "Ni 1.5", "Ni 1.3"], "band": [[0.0, 0.0], [0.0, 0.18], [0.2, 0.88], [0.5, 1.69], [0.9, 2.04], [1.5, 2.17], [2.1, 1.91], [2.6, 1.44], [2.7, 1.29], [2.7, 1.22], [2.8, 1.15]], "other_bands'_tops_eV": ["2.39", "2.36 (unfinished)", "2.84 (unfinished)", "2.97 (unfinished)", "3.28 (unfinished)", "3.75 (unfinished)"], "moved_with_spin": false, "rise_in_the_cell's_pressure_from_start_to_top_GPa": 0.66}}, {"cell": 3, "took_the_site_of_a_host_atom": "Ni", "doubts": ["Some of these results are doubtful; see the notes after them."], "solution_energy_eV": {"r²SCAN": 0.29, "PBEsol": 0.25, "RPBE": 0.24}, "barrier_eV": {"r²SCAN": 3.79, "PBEsol": 3.81, "RPBE": 3.51}, "top_over_the_element_eV": {"r²SCAN": 4.08, "PBEsol": 4.06, "RPBE": 3.75}, "end_over_start_eV": {"r²SCAN": 0.0, "PBEsol": 0.02, "RPBE": 0.05}, "log10_of_the_hop's_rate_per_s": {"100 °C": {"r²SCAN": -38.3, "PBEsol": -38.6, "RPBE": -34.5, "spread": 4.1}, "400 °C": {"r²SCAN": -15.2, "PBEsol": -15.4, "RPBE": -13.1, "spread": 2.3}}, "in_r²SCAN": {"start's_distance_from_the_void_Å": 1.8, "at_the_start": {"neighbours": {"Ni": {"count": 4, "shortest_Å": 2.55, "mean_Å": 2.63}, "Ta": {"count": 7, "shortest_Å": 2.67, "mean_Å": 2.82}}, "charge_e": -1.29, "volume_Å³": 19.6, "moment_μB": 0.0}, "host_atoms_displaced_over_1_Å_at_the_start": {"Ni": 1}, "rise_in_the_cell's_pressure_on_insertion_GPa": 2.92, "estimated_change_at_a_relaxed_volume_eV": {"solution_energy": -0.17, "barrier": -0.2}, "at_the_top": {"neighbours": {"Ni": {"count": 4, "shortest_Å": 2.52, "mean_Å": 2.6}, "Ta": {"count": 7, "shortest_Å": 2.68, "mean_Å": 2.88}}, "charge_e": -1.18, "volume_Å³": 20.1, "moment_μB": 0.0, "atoms_near": "Ni -1.82 -1.10 -1.35; Ni -0.21 -0.26 -2.54; Ni -0.09 2.42 1.00; Ta -0.54 0.46 2.59; Ni -0.67 -1.97 1.69; Ta 1.97 -0.94 -1.57; Ta -1.32 1.82 -1.59; Ta 2.20 1.20 1.19; Ta 1.88 -2.04 1.02; Ta -2.79 -0.78 0.75; Ni -2.35 1.70 0.95; Ta 1.38 2.82 -1.18"}, "moving_most_across_the_top": "Ni, 2.5 Å from the guest", "at_the_end": {"neighbours": {"Ni": {"count": 6, "shortest_Å": 2.5, "mean_Å": 2.62}, "Ta": {"count": 7, "shortest_Å": 2.7, "mean_Å": 2.91}}, "charge_e": -1.19, "volume_Å³": 18.6, "moment_μB": 0.0}, "jump_Å": 2.56, "neighbours_left_behind": 5, "other_atoms_that_moved_over_1_Å": ["Ni 2.7"], "band": [[0.0, 0.0], [0.1, 1.26], [0.2, 3.77], [0.3, 3.5], [0.4, 3.4], [1.0, 3.66], [2.0, 3.03], [2.3, 2.79], [2.5, 2.82], [2.5, 0.6], [2.6, -0.04]], "other_bands'_tops_eV": ["3.87", "3.93", "3.95", "4.52 (unfinished)", "4.83 (unfinished)"], "moved_with_spin": false, "rise_in_the_cell's_pressure_from_start_to_top_GPa": 1.38}, "notes_on_the_results": {"doubts": ["The motion across the top is chiefly that of other atoms, so the barrier of the hopping atom's own step may differ."]}}], "run_times": ["a search for paths on the learned potential PET-MAD-S 1.6 (101 atoms): 3,871 s on 16 vCPUs (Intel Xeon).", "r²SCAN relaxations and elastic bands in our DFT code, for a guest in a void, 17 runs (101 atoms): 29 to 173 s each on one H100.", "searches for saddles and their ends with a learned potential, and not DFT, 7 runs (101 atoms): 32 to 96 s each on one shared H100.", "searches for lower electronic states, and single points in r²SCAN, PBEsol and RPBE, in our DFT code, 7 runs (100 to 101 atoms): 60 to 206 s each on one H100.", "a search for paths on the learned potential PET-MAD-S 1.6 (101 atoms): 2,346 s on 4 vCPUs (AMD EPYC).", "r²SCAN relaxation of an element's crystal in our DFT code (1 atoms): 7 s on 8 vCPUs (AMD EPYC).", "PBEsol relaxation of an element's crystal in our DFT code (1 atoms): 7 s on 8 vCPUs (AMD EPYC).", "RPBE relaxation of an element's crystal in our DFT code (1 atoms): 7 s on 8 vCPUs (AMD EPYC).", "searches for lower electronic states, and single points in r²SCAN, PBEsol and RPBE, in our DFT code, 2 runs (100 atoms): 58 to 72 s each on one H200."]}